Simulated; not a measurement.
{"formula": "BaWO4", "space_group": "P2_1/c", "property": "doping limits", "method": {"name": "r²SCAN supercells of the charged native defects, at one k-point, corrected for their size, and set against HSE06's band edges", "program": "VASP 6.6.1, with our DFT code for the band edges and the permittivity, and pydefect 0.10.1 for the correction", "known_error": "Where two crystals' limits differed by 0.75 eV or more, the one with the lower value had reached the higher measured carrier density in 26 of 26 p-type pairs, mostly against three oxides, and 36 of 47 n-type ones, and in wide gaps the limits can be too hopeful by 0.7 eV or more."}, "notes": ["The limits are from vacancies of Ba, W and O; interstitial Ba, W and O; the antisites O on Ba, O on W, Ba on O, W on O and W on Ba. Of the sites of O, only three were calculated. Net charges are in brackets, with any spin. With its electrons paired, each is taken at its usual charges, or, if it has none, at growing charges of both signs, up to one that is too great for it, and beyond 4 only as far as its ions' full charges lead. Unpaired electrons are tried where one of those states has a level for them. A listed state needn't be the defect's stable one anywhere in the gap, and at a high charge may include carriers that the host traps beside it. The supercell has 96 atoms, and its images lie 10.4 Å apart. There, at one mean-value k-point, away from Γ, VASP relaxed 122 defect structures with PBEsol, and then, with r²SCAN, each defect's best at each charge that it held. A relaxation stops, often at its first step in the second functional, once it is predicted to gain under 4 meV more in the first or 8 meV in the second, and that gain is counted. One that runs out of steps may have up to 50 meV left. The size correction (after Kumagai and Oba) uses a static permittivity of 13.5 to 18.4 by axis.", "A limit is the Fermi level at which the first of these native defects costs nothing, and says nothing of whether a dopant dissolves or is shallow.", "The remaining notes are on the crystal's structure and ground state.", "A real form can lie above another if it is made at high pressure or temperature. DFT can also misrank two forms, as r²SCAN puts rutile above anatase, and hcp Co above bcc.", "In a wide-gap oxide of Ti, V, Nb, Ta, Mo or W, the gap in r²SCAN is typically 0 to 15% below the measured edge of absorption, by our tests."], "caution": "Some of these results are doubtful; see the notes after them.", "values": {"host_band_gap_eV": 5.13, "p_type_limit_above_valence_band_eV": 1.56, "n_type_limit_below_conduction_band_eV": 0.46, "growth_for_these_limits": "the best for each doping", "are_only_lower_bounds": true}, "structure": {"cell": {"a": 7.513, "b": 7.168, "c": 14.758, "beta": 116.23}, "sites": [["Ba", "4e", -0.0002, 0.1539, 0.1574], ["Ba", "4e", 0.4969, 0.5633, 0.8536], ["W", "4e", 0.0112, 0.1563, 0.4186], ["W", "4e", 0.4269, 0.5546, 0.5838], ["O", "4e", 0.1237, 0.0736, 0.5746], ["O", "4e", 0.1437, 0.7515, 0.7056], ["O", "4e", 0.1606, 0.1358, 0.974], ["O", "4e", 0.1779, 0.0232, 0.3875], ["O", "4e", 0.2235, 0.7264, 0.5465], ["O", "4e", 0.3797, 0.0856, 0.1718], ["O", "4e", 0.374, 0.1885, 0.83], ["O", "4e", 0.4223, 0.635, 0.4464]], "relaxed_in": "r²SCAN", "starting_structure": "a calculated one from the Materials Project"}, "ground_state": {"method": "r²SCAN", "program": "our DFT code", "energy_above_hull_meV_per_atom": 35, "magnetic_order": "none"}, "notes_on_the_results": {"notes": ["Aligned by the mean electrostatic potential, HSE06's valence-band top lies 0.71 eV below r²SCAN's, and its conduction-band bottom 0.41 eV above r²SCAN's, whose gap is 4.02 eV with the supercell's settings. These values leave out spin–orbit coupling, which narrows the ground state's gap by 0.06 eV. HSE06 can make a gap this wide too narrow, and both limits too hopeful. In our tests the limits were up to 0.7 eV too hopeful in main-group oxides and nitrides, and the gaps fell shortest in salts, while those of titanates and a tantalate were about right. The chemical potentials are bounded by the crystal's competing phases, calculated in our DFT code with r²SCAN at 0 K, and by O₂ at 1000 K and 1 bar, with free energies from CODATA and the NIST-JANAF tables. Any lower form of its own formula is ignored.", "p-type limit: 1.56 eV, counted from the valence-band top into the gap. With the Fermi level there, the O vacancy (2+) costs nothing. This is in the growth that favours p-type doping most, with chemical potentials, counted from the elements at 0 K, of −5.67 eV for Ba, −6.97 eV for W and −1.10 eV for O, in equilibrium with O₂ gas at 1000 K and 1 bar and solid Ba₃W₂O₉ from the Materials Project.", "In that growth, with the Fermi level at the valence-band top, the formation energies, in the order in which the donors would pin it, are −3.12 eV for the O vacancy (2+), −6.92 eV for interstitial W (6+), −4.33 eV for W on Ba (4+), −4.51 eV for interstitial W (5+, spin 1/2), −3.26 eV for Ba on O (4+), −5.03 eV for W on O (8+), −4.21 eV for W on O (7+, spin 1/2), −1.54 eV for W on Ba (3+, spin 1/2), −0.67 eV for interstitial Ba (2+), 0.26 eV for W on O (6+), 0.19 eV for Ba on O (3+, spin 1/2), 1.32 eV for W on O (5+, spin 1/2), 1.35 eV for O on Ba (4+, spin 1), 2.75 eV for W on O (4+), 0.71 eV for the O vacancy (+, spin 1/2), 2.18 eV for O on Ba (3+, spin 1/2), 3.17 eV for O on Ba (2+), 4.78 eV for O on W (3+, spin 1/2), 4.80 eV for W on O (3+, spin 1/2), 3.22 eV for Ba on O (2+), 4.78 eV for O on W (2+, spin 1), 3.51 eV for O on Ba (+, spin 1/2), 3.85 eV for interstitial Ba (+, spin 1/2), 7.78 eV for W on O (2+), 5.82 eV for O on W (+, spin 1/2) and 11.38 eV for W on O (+, spin 1/2). For a lower form of W on O (6+) there is only a rough estimate from PBEsol, by which it would pin the Fermi level later. Around the O vacancy (2+), one O atom nearby moves 2.6 Å, into the empty site (so that the vacancy is then on that atom's site), and then has 1 W at 1.81 Å.", "n-type limit: 0.46 eV, counted from the conduction-band bottom into the gap. With the Fermi level there, the Ba vacancy (2−) costs nothing. This is in the growth that favours n-type doping most, with chemical potentials, counted from the elements at 0 K, of −3.35 eV for Ba, 0.00 eV for W and −3.42 eV for O, in equilibrium with elemental W and solid Ba₃W₂O₉ from the Materials Project.", "In that growth, with the Fermi level at the conduction-band bottom, the formation energies, in the order in which the acceptors would pin it, are −0.91 eV for the Ba vacancy (2−), −0.60 eV for O on Ba (4−), −0.30 eV for O on Ba (5−, spin 1/2), 0.32 eV for interstitial O (2−), 1.33 eV for the W vacancy (6−), 1.47 eV for O on Ba (3−, spin 1/2), 2.74 eV for the W vacancy (5−, spin 1/2), 5.04 eV for O on W (6−), 5.69 eV for O on W (5−, spin 1/2), 7.08 eV for O on W (4−), 3.72 eV for O on Ba (2−), 4.89 eV for W on O (2−), 2.74 eV for the Ba vacancy (−, spin 1/2), 8.35 eV for O on W (3−, spin 1/2), 2.81 eV for interstitial O (−, spin 1/2), 5.30 eV for W on O (−, spin 1/2), 10.83 eV for O on W (2−, spin 1), 6.73 eV for O on Ba (−, spin 1/2) and 13.84 eV for O on W (−, spin 1/2). Where a defect costs more at a greater charge, by these energies it never takes that charge with the Fermi level in the gap. Around the Ba vacancy (2−), its 8 nearest O (at first 2.57 to 3.11 Å away) move about 0.05 Å outwards.", "O on W (4+) is left out, since it doesn't hold that charge here, and takes electrons from the valence band or from distant atoms. O on W (8−), O on W (7−), Ba on O (2−), Ba on O (−), W on O (4−) and W on O (3−) are left out, since each doesn't hold that charge here, and gives electrons to the conduction band or to distant atoms. Whether a defect holds a charge was tested only in PBEsol or r²SCAN, so a state that is left out might be held with the Fermi level between r²SCAN's band edge and HSE06's. One of the runs for each of O on W (3+, spin 1/2) and O on Ba (4−) gave no usable energy, so a cheaper form may have been missed. A hole or an electron in a wide orbital that is made of a band's own states is taken to move with that band's edge from r²SCAN to HSE06. The formation energies above include that change, which is 0.41 eV for interstitial Ba (+, spin 1/2), 0.71 eV for O on W (3+, spin 1/2) and 0.41 eV for O on Ba (5−, spin 1/2).", "A self-trapped electron in the perfect crystal, which isn't counted here, costs nothing with the Fermi level 0.61 eV below the conduction-band bottom, so by this method it pins the Fermi level there first.", "The remaining notes are on the crystal's structure and ground state.", "The crystal lies 35 meV per atom above another structure of this formula, one from the Materials Project in space group I4_1/a."]}, "run_times": {"this_property": ["Our DFT code, r²SCAN single point (48 atoms, 18 k-points): 12 s on 16 vCPUs (AMD EPYC).", "Our DFT code, HSE06 single point with band energies (48 atoms, 8 k-points, bands at 1 k-point): 2.3 min on 32 vCPUs (AMD EPYC).", "Our DFT code, r²SCAN single point with band energies (48 atoms, 32 k-points, bands at 4 k-points): 16 s on 16 vCPUs (AMD EPYC).", "Our DFT code, r²SCAN DFPT Γ-point phonons, permittivity and Born charges with their ground state (48 atoms, 18 k-points, further k-points of its own for the field's response): 4.6 min on 16 vCPUs (AMD EPYC).", "pydefect, finite-size charge corrections, 170 runs: 2 to 4 s each on 4 vCPUs, summing to 7.8 min.", "Its runs, timed or not, include those on the perfect crystal, and any on an element, but not those behind its hull of competing phases."]}}